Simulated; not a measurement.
{"material": "amorphous Si₉₀B₁₀ oxide", "family": "silicate glasses and oxynitrides", "design": {"base": "Si", "second": "B", "second_percent": 10, "third": null, "third_percent": 0, "fourth": null, "fourth_percent": 0, "nitrogen": 0}, "nominal_atomic_percent": {"B": 3.39, "O": 66.1, "Si": 30.51}, "method": "One cell of this glass, which learned potentials quenched from the melt and DFT then relaxed. One cell's values scatter about the glass's. Springs kept the hot anions from pairing. So fast a quench leaves more disorder than a real glass has, and the composition may really crystallise or unmix. VASP then calculated the cells in r²SCAN+rVV10 at one k-point, without spin. A cell counts as relaxed if no force is over 0.15 eV/Å. A learned potential proposes how the ions follow a strain or a field, and directions in which it slides are pinned. That can leave one cell's modulus a fifth too high. The moduli are Voigt's averages, an upper bound. Neighbours are counted within 1.32 times the cation's usual distance to its three nearest anions, and their means are over the cations. The mean bond length averages each kind of bond's median. The formation energy is from the elements' crystals and molecules, whose runs had their own cutoff and k-meshes, with no correction. The electrons' responses are plain r²SCAN's. The spectrum is of independent electrons on a finer mesh, with the empty bands raised by HSE06's shift. Tauc's line is fitted where α is 30,000 to 200,000 per cm, and no gap is given where it ends well below the cells' lowest transitions. The index is at 633 nm, from ε∞ in a finite field, with that spectrum's dispersion.", "check_against_measurements": {"summary": "Against measurements on dense films and bulk glasses of oxides and oxynitrides, this method's mean error, and its root-mean-square error in a change, were: density 1% low and 5% (45 cases); Young's modulus 18% low and 21% (29 cases); index 1% high and 3% (34 cases); dielectric constant κ 3% low and 37% (76 cases); Tauc gap 13% low and 23% (31 cases, and 1 with no value). Over amorphous materials of all sorts, they were 1% high and 2% for 50 bond lengths, and 1% high and 13% for 53 coordination numbers. No formation energy or thermal conductivity was compared.", "properties": {"density": {"bar": "met", "least_change_taken_as_resolved": "12%"}, "Young's modulus": {"bar": "missed, with an error in a change of 21% (23% among films), against a bar of 11% and 64% for predicting no change", "least_change_taken_as_resolved": "26%"}, "refractive index": {"bar": "missed, with an error in a change of 4.1% among films, against a bar of 3.5% and 19% for predicting no change", "least_change_taken_as_resolved": "7%"}, "dielectric constant κ": {"bar": "missed, with an error in a change of 37% (45% among films), against a bar of 15% and 90% for predicting no change", "least_change_taken_as_resolved": "57%"}, "Tauc gap": {"bar": "missed, with an error in a change of 23%, against a bar of 9% and 39% for predicting no change", "least_change_taken_as_resolved": "26%"}, "mean bond length": {"bar": "missed, with an error in a change of 2.7% among films, against a bar of 2% and 22% for predicting no change", "least_change_taken_as_resolved": "4%"}, "mean coordination number": {"bar": "missed, with an error in a change of 13% (15% among films), against a bar of 10% and 69% for predicting no change", "least_change_taken_as_resolved": "17%"}}}, "atoms_in_the_cell": {"B": 4, "O": 66, "Si": 30}, "density_g_per_cm3": 2.089, "youngs_modulus_gpa": 56.397, "mean_coordination": 3.882, "mean_bond_length_angstrom": 1.599, "formation_energy_ev_per_atom": -2.912, "static_dielectric_constant": 3.499, "refractive_index": 1.44, "tauc_gap_ev": 8.355, "bulk_modulus_gpa": 29.775, "shear_modulus_gpa": 23.81, "electronic_dielectric_constant": 2.054, "hse06_gap_between_levels_at_gamma_ev": 7.316, "failures": [], "structure_from_the_learned_potential": {"cubic_cell_side_angstrom": 11.543, "positions_angstrom": {"B": [[1.984, 5.504, 7.378], [3.699, 9.702, 5.83], [2.502, 8.376, 1.01], [9.837, 0.306, 6.473]], "O": [[2.366, 7.878, 2.266], [10.363, 4.278, 3.082], [3.047, 9.611, 0.793], [9.633, 0.027, 5.124], [4.231, 10.194, 6.998], [1.987, 1.088, 5.068], [10.645, 1.608, 10.378], [3.356, 8.392, 5.805], [7.832, 6.209, 6.364], [8.308, 0.592, 9.294], [9.096, 7.55, 1.772], [3.218, 11.413, 10.248], [2.106, 2.339, 9.808], [3.083, 5.86, 6.649], [6.388, 5.887, 2.556], [2.043, 7.601, 11.509], [3.386, 3.316, 1.668], [6.787, 7.828, 4.557], [2.396, 4.593, 11.016], [0.94, 9.262, 9.82], [4.299, 5.674, 0.895], [4.743, 3.444, 11.041], [9.291, 7.164, 4.372], [9.705, 9.592, 3.244], [6.602, 2.498, 9.561], [1.917, 6.623, 4.468], [10.003, 10.797, 7.336], [8.637, 3.988, 7.522], [4.006, 1.387, 3.435], [8.804, 3.115, 5.021], [8.812, 6.697, 10.824], [4.667, 0.99, 5.892], [0.115, 3.27, 0.938], [3.272, 0.97, 7.935], [1.538, 1.768, 2.616], [0.222, 11.261, 3.604], [10.29, 10.667, 10.259], [10.967, 8.043, 0.012], [0.477, 6.721, 9.547], [5.194, 7.874, 2.248], [9.261, 3.239, 0.12], [1.143, 5.38, 2.324], [11.117, 2.148, 4.278], [6.311, 6.999, 11.409], [9.872, 1.599, 6.915], [11.074, 9.425, 5.411], [0.948, 0.138, 8.977], [8.665, 8.708, 6.37], [10.961, 8.332, 7.741], [4.572, 6.465, 4.527], [2.098, 4.562, 8.364], [9.836, 6.098, 8.146], [3.319, 0.679, 1.079], [0.02, 3.951, 9.989], [8.921, 2.155, 2.567], [11.442, 7.583, 2.999], [7.298, 5.978, 8.897], [7.369, 1.856, 7.07], [6.882, 2.381, 0.731], [7.075, 4.623, 11.076], [10.583, 5.589, 0.812], [1.034, 11.161, 0.052], [8.793, 0.649, 0.376], [0.766, 6.09, 7.095], [5.83, 0.276, 8.297], [3.5, 10.523, 4.74]], "Si": [[0.737, 7.89, 10.619], [9.888, 7.977, 3.114], [10.154, 9.279, 6.745], [11.27, 6.789, 8.113], [1.339, 6.856, 2.994], [9.45, 0.489, 10.438], [8.118, 7.491, 5.429], [4.552, 0.215, 7.319], [2.38, 0.854, 9.245], [7.043, 1.307, 8.569], [3.548, 0.626, 4.779], [3.088, 1.824, 2.172], [8.38, 5.568, 7.744], [9.849, 6.972, 0.467], [10.79, 3.05, 11.102], [1.645, 3.892, 9.763], [8.458, 2.113, 1.016], [3.681, 4.27, 0.398], [5.752, 7.041, 3.581], [2.666, 11.061, 0.195], [7.353, 6.096, 10.522], [8.686, 2.678, 6.582], [0.363, 10.728, 10.154], [0.823, 1.195, 3.927], [3.237, 6.853, 5.362], [11.352, 4.605, 1.83], [5.577, 6.59, 1.266], [10.542, 10.484, 4.293], [6.326, 3.206, 10.981], [9.785, 2.905, 3.738]]}}, "structure_relaxed_by_dft": {"cubic_cell_side_angstrom": 11.556, "positions_angstrom": {"B": [[1.99, 5.499, 7.389], [3.687, 9.713, 5.849], [2.498, 8.39, 1.009], [9.854, 0.302, 6.489]], "O": [[2.37, 7.879, 2.262], [10.381, 4.283, 3.08], [3.037, 9.63, 0.791], [9.653, 0.016, 5.137], [4.207, 10.218, 7.022], [1.981, 1.098, 5.077], [10.651, 1.618, 10.375], [3.379, 8.394, 5.819], [7.864, 6.217, 6.372], [8.316, 0.592, 9.297], [9.113, 7.554, 1.772], [3.209, 11.436, 10.258], [2.094, 2.345, 9.835], [3.085, 5.864, 6.652], [6.408, 5.897, 2.553], [2.039, 7.617, 11.519], [3.394, 3.323, 1.676], [6.802, 7.827, 4.563], [2.396, 4.601, 11.041], [0.935, 9.275, 9.824], [4.302, 5.688, 0.904], [4.751, 3.459, 11.061], [9.313, 7.175, 4.376], [9.732, 9.6, 3.248], [6.616, 2.502, 9.58], [1.924, 6.641, 4.473], [10.024, 10.804, 7.352], [8.647, 3.988, 7.531], [4.001, 1.374, 3.437], [8.82, 3.122, 5.028], [8.824, 6.69, 10.845], [4.661, 0.99, 5.901], [0.118, 3.271, 0.935], [3.266, 0.988, 7.948], [1.537, 1.784, 2.622], [0.225, 11.28, 3.606], [10.298, 10.682, 10.268], [10.979, 8.049, 0.004], [0.483, 6.725, 9.557], [5.201, 7.884, 2.253], [9.274, 3.246, 0.119], [1.156, 5.381, 2.327], [11.124, 2.15, 4.282], [6.318, 7.003, 11.422], [9.882, 1.6, 6.925], [11.103, 9.438, 5.421], [0.942, 0.141, 8.983], [8.686, 8.722, 6.366], [10.974, 8.324, 7.744], [4.579, 6.47, 4.524], [2.116, 4.572, 8.388], [9.853, 6.089, 8.169], [3.307, 0.691, 1.074], [0.02, 3.967, 10.002], [8.938, 2.156, 2.568], [11.46, 7.584, 2.993], [7.314, 5.983, 8.909], [7.38, 1.857, 7.08], [6.89, 2.388, 0.737], [7.086, 4.627, 11.092], [10.609, 5.596, 0.809], [1.026, 11.177, 0.046], [8.807, 0.658, 0.368], [0.764, 6.075, 7.107], [5.824, 0.29, 8.31], [3.484, 10.535, 4.756]], "Si": [[0.737, 7.9, 10.624], [9.908, 7.984, 3.112], [10.176, 9.287, 6.755], [11.285, 6.783, 8.124], [1.345, 6.86, 2.998], [9.459, 0.493, 10.44], [8.137, 7.498, 5.433], [4.544, 0.224, 7.335], [2.37, 0.867, 9.256], [7.048, 1.311, 8.58], [3.54, 0.625, 4.788], [3.087, 1.829, 2.175], [8.395, 5.567, 7.756], [9.866, 6.975, 0.467], [10.804, 3.055, 11.112], [1.646, 3.903, 9.781], [8.469, 2.118, 1.016], [3.684, 4.281, 0.406], [5.764, 7.046, 3.584], [2.66, 11.081, 0.193], [7.362, 6.1, 10.535], [8.697, 2.679, 6.59], [0.356, 10.74, 10.159], [0.82, 1.204, 3.931], [3.246, 6.86, 5.368], [11.375, 4.609, 1.829], [5.586, 6.6, 1.268], [10.566, 10.494, 4.301], [6.333, 3.211, 10.997], [9.795, 2.913, 3.739]]}}, "run_times": ["melt and quench on the learned potential PET-MAD-S 1.6 (with VASP's single points, to correct its pressure), 6 runs (98 to 103 atoms): 2,833 to 8,096 s each on 4 vCPUs (AMD EPYC, Intel Xeon).", "r²SCAN+rVV10 relaxation in VASP, 6 runs (98 to 103 atoms): 263 to 503 s each on 16 vCPUs (AMD EPYC, Intel Xeon).", "r²SCAN response to a field in VASP, 4 runs (98 to 100 atoms): 1,167 to 2,490 s each on 16 vCPUs (AMD EPYC).", "r²SCAN response to a field in VASP (again, by damped steps, as the Born charges had missed their sum rule), 3 runs (100 atoms): 1,241 to 2,400 s each on 16 vCPUs (AMD EPYC, Intel Xeon).", "r²SCAN+rVV10 force constants in VASP, 4 runs (98 to 100 atoms): 507 to 675 s each on 16 vCPUs (AMD EPYC).", "r²SCAN+rVV10 elastic constants in VASP, 6 runs (98 to 103 atoms): 654 to 1,532 s each on 16 vCPUs (AMD EPYC).", "HSE06 levels in VASP, 4 runs (98 to 100 atoms): 120 to 163 s each on 16 vCPUs (AMD EPYC, Intel Xeon).", "r²SCAN optical spectrum in VASP, 4 runs (98 to 100 atoms): 346 to 605 s each on 16 vCPUs (AMD EPYC, Intel Xeon)."]}